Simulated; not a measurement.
{"formula": "Ba16Rh3Au5", "space_group": "Cm", "property": "orbital make-up of the electronic states", "method": {"name": "r²SCAN, with Löwdin's projections of the states", "program": "our DFT code", "known_error": "In our tests on 61 crystals, our DFT code and VASP agreed within 0.05 eV on a centre and 1 point on a share nine times in ten, but another choice of orbitals often changes a share by 10 to 60% of itself, and typically moves a centre by 0.1 eV, or by 0.3 for an early metal's d and 0.7 for a metal's p."}, "notes": ["Our DFT code projects the states on free atoms' orbitals, made orthogonal by Löwdin's method, and our own script averages over energy, so counts and shares are approximate.", "A shell's centre is the mean energy of the middle 80% of its filled states, over all its element's atoms, and its marks are the means around their 10% and 90% points. Its count includes its share of the bonds, so a formally empty shell has one too.", "Energies are from the Fermi level, and states are counted down to −12 eV, or −17 for Ba 5p. A shell may have gaps between its marks, so its centre is a mean and needn't be a level. Weight in a distant band can pull a mark far out, and the centre too.", "Densities of states are of both spins, and are converged to about 5%, except beside narrow peaks and in dips. Those at the Fermi level are averaged over about 0.1 eV, so beside a steep edge they take in its tail.", "The rest of the states lies in shells that aren't named, such as most elements' outer s, or in no orbital, as between the atoms. Most metals' empty p shells aren't projected on, so their neighbours' counts and shares take in part of that weight.", "The empty d shell of Ba is projected on for the shares, and not for the counts.", "The d shell of Ba is wide enough to take in part of the neighbours' states, so its weight at the Fermi level can be too high.", "These states are calculated without spin–orbit coupling, which would split Au 5d and Ba 5p."], "structure": {"cell": {"a": 16.105, "b": 9.212, "c": 15.173, "beta": 90.34}, "sites": [["Ba", "2a", 0, 0, 0], ["Ba", "2a", 0.0025, 0, 0.5036], ["Ba", "2a", 0.1548, 0, 0.7832], ["Ba", "2a", 0.3139, 0, 0.2777], ["Ba", "2a", 0.4803, 0, 0.5179], ["Ba", "2a", 0.5005, 0, 0.0072], ["Ba", "2a", 0.65, 0, 0.7812], ["Ba", "2a", 0.8288, 0, 0.2655], ["Ba", "4b", 0.0812, 0.2389, 0.278], ["Ba", "4b", 0.2273, 0.2594, 0.0099], ["Ba", "4b", 0.2405, 0.2306, 0.5138], ["Ba", "4b", 0.4199, 0.2499, 0.7764], ["Rh", "2a", 0.1598, 0, 0.3938], ["Rh", "4b", 0.0751, 0.2512, 0.8922], ["Au", "2a", 0.3251, 0, 0.655], ["Au", "2a", 0.6568, 0, 0.1512], ["Au", "2a", 0.8246, 0, 0.8909], ["Au", "4b", 0.4076, 0.2501, 0.3907]], "relaxed_in": "r²SCAN", "starting_structure": "a calculated one from the Alexandria database"}, "values": {"filled_shells": {"Ba 5p": {"electrons_per_atom": 6.0, "centre_eV": -14.29, "lower_mark_eV": -14.6, "upper_mark_eV": -14.0}, "Rh 4d": {"electrons_per_atom": 9.1, "centre_eV": -1.73, "lower_mark_eV": -1.9, "upper_mark_eV": -1.5}, "Au 5d": {"electrons_per_atom": 9.8, "centre_eV": -4.84, "lower_mark_eV": -5.0, "upper_mark_eV": -4.7}}, "states_at_the_fermi_level_per_eV_per_atom": 0.63, "mean_states_per_eV_per_atom_in_ranges_from_the_fermi_level": {"−1.5 to 0 eV": 0.62, "−0.3 to 0 eV": 0.56, "0 to 0.3 eV": 0.64, "0 to 1.5 eV": 1.28}, "shares_at_the_fermi_level_percent": {"Ba 5d": 67, "Rh 4d": 2, "Au 5d": 1, "the rest": 31}, "states_at_the_fermi_level_per_eV_per_atom_of_its_element": {"Ba 5d": 0.63, "Rh 4d": 0.086, "Au 5d": 0.016}}, "ground_state": {"method": "r²SCAN", "program": "our DFT code", "energy_above_hull_meV_per_atom": 7, "magnetic_order": "none"}, "notes_on_the_results": {"notes": ["Within 1.5 eV of the Fermi level the density of states, per eV and atom and averaged over about 0.1 eV, is highest (1.86) at +1.30 eV. Within 1.5 eV of the Fermi level it is lowest (0.38) at −1.25 eV."]}, "run_times": {"this_property": ["Our DFT code, r²SCAN single point with density of states, 2 runs (24 atoms, 75 k-points, 405-point k-mesh for the density of states): 17 to 18 min each on 16 vCPUs (Intel Xeon).", "Of these, the runs added for the analysis of the shells (methods run: r²SCAN) used 4.9 vCPU-hours.", "Of these, the runs added for the analysis of the Fermi level (methods run: r²SCAN) used 4.6 vCPU-hours.", "A calculation may also rest on runs that weren't added for it."]}}